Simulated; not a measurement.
{"formula": "Sr3Si2As4", "space_group": "C2/c", "property": "lattice thermal conductivity", "of": {"temperature_K": 300}, "method": {"name": "the phonons' Boltzmann equation with three-phonon, four-phonon and isotope scattering, and wave-like tunnelling between branches, on forces from r²SCAN+rVV10", "program": "The DFT code, phono3py 4.13 and FourPhonon 1.3, with our own scripts for the force constants", "known_error": "In our test of r²SCAN near 300 K on 44 crystals that are bonded in three dimensions, it lay typically 13% above single crystals' measured values and 50% above polycrystals', and one in ten was off by a factor of 2."}, "notes": ["The conductivity is a mean over directions, for the perfect lattice as it is at 0 K, whether or not that survives to this temperature.", "The force constants were fitted to the forces in 78 randomly displaced supercells, with Born charges found by perturbation theory with r²SCAN.", "The strongest bonds set the cubic forces' share, which says little of a loosely held atom.", "The carriers' medians are weighted by the heat that each mode carries, and that of the free path needn't be the product of the other two. These medians follow whichever modes still carry the heat, so more scattering can raise them.", "Branches are counted from the lowest at each wavevector.", "The phonons' mesh has 378 wavevectors, and a listed mode's share of the heat is that of all its equivalent wavevectors together. The modes nearest Γ also stand for the longer waves that the mesh misses, so their shares, and those of the lowest frequencies, depend on the mesh.", "Tunnelling between branches is in the conductivity, and is left out of the shares of the heat and of the medians.", "An element's sites are numbered in the order in which the structure lists them.", "Wavevectors q are in the reciprocal axes of the conventional cell. After ≡ comes the shortest equivalent one.", "The remaining notes are on the crystal's structure and ground state.", "The gap in r²SCAN+rVV10 is typically 20 to 30% too narrow, by our tests."], "values": {"conductivity_W_per_m_K": 3.6, "conductivity_by_axis_W_per_m_K": {"a": 3.7, "b": 3.1, "c": 3.6}, "principal_conductivities_W_per_m_K": [3.1, 3.5, 4.4], "isotopically_pure_conductivity_W_per_m_K": 3.7, "conductivity_in_100_nm_grains_W_per_m_K": 2.5, "conductivity_by_axis_within_one_100_nm_grain_W_per_m_K": {"a": 2.7, "b": 2.0, "c": 2.5}, "frequency_below_which_heat_is_carried_in_100_nm_grains_cm-1": {"50%": 60, "90%": 124}, "percent_of_heat_by_the_lowest_three_branches_in_100_nm_grains": 53, "lattice_thermal_diffusivity_mm2_per_s": 2.5, "isochoric_heat_capacity_MJ_per_m3_K": 1.44, "heat_carriers": {"median_free_path_nm": 33, "median_speed_km_per_s": 2.3, "median_lifetime_ps": 12, "percent_of_heat_capacity_that_carries_half_the_heat": 1.4}, "frequency_below_which_heat_is_carried_cm-1": {"50%": 48, "90%": 115}, "percent_of_heat_by_frequency_cm-1": {"0 to 20": 10, "20 to 40": 31, "40 to 60": 23, "60 to 80": 12, "80 to 100": 8, "100 to 120": 8, "120 to 140": 4, "over 140": 4}, "percent_of_heat_by_branch": {"1": 30, "2": 19, "3": 18, "4": 4, "5": 2, "6": 1, "7 to 54": 27}, "modes_that_carry_the_most_heat": [{"branch": 1, "at": "q = (0, 1/3, 0)", "equivalent_wavevectors": 2, "frequency_cm-1": 15, "speed_km_per_s": 2.3, "lifetime_ps": 190, "percent_of_heat": 2.9}, {"branch": 1, "at": "q = (0, 0, 1/9)", "equivalent_wavevectors": 2, "frequency_cm-1": 14, "speed_km_per_s": 2.3, "lifetime_ps": 240, "percent_of_heat": 2.8}, {"branch": 2, "at": "q = (0, 0, 1/9)", "equivalent_wavevectors": 2, "frequency_cm-1": 14, "speed_km_per_s": 2.3, "lifetime_ps": 240, "percent_of_heat": 2.8}, {"branch": 3, "at": "q = (1/7, 0, 0)", "equivalent_wavevectors": 2, "frequency_cm-1": 28, "speed_km_per_s": 4.5, "lifetime_ps": 59, "percent_of_heat": 2.7}, {"branch": 1, "at": "q = (1/7, 1/3, 0)", "equivalent_wavevectors": 4, "frequency_cm-1": 23, "speed_km_per_s": 2.5, "lifetime_ps": 81, "percent_of_heat": 2.2}, {"branch": 3, "at": "q = (0, 1/3, 1/9)", "equivalent_wavevectors": 4, "frequency_cm-1": 38, "speed_km_per_s": 4.1, "lifetime_ps": 25, "percent_of_heat": 1.9}, {"branch": 3, "at": "q = (1/7, 0, −1/9)", "equivalent_wavevectors": 2, "frequency_cm-1": 26, "speed_km_per_s": 4.4, "lifetime_ps": 42, "percent_of_heat": 1.8}, {"branch": 3, "at": "q = (0, 1/3, 0)", "equivalent_wavevectors": 2, "frequency_cm-1": 31, "speed_km_per_s": 4.5, "lifetime_ps": 26, "percent_of_heat": 1.5}], "heat_capacity_weighted_anharmonic_linewidth_percent_of_frequency": 0.98, "cubic_forces_at_classical_thermal_displacements_percent_of_harmonic": 19, "four_phonon_percent_of_heat_carrying_phonons_scattering": 8, "tunnelling_percent_of_conductivity": 6}, "structure": {"cell": {"a": 9.197, "b": 16.824, "c": 7.373, "beta": 122.49}, "sites": [["Sr", "4e", 0, 0.0582, 0.25], ["Sr", "4e", 0, 0.5655, 0.25], ["Sr", "4e", 0, 0.8136, 0.25], ["Si", "8f", 0.1514, 0.3209, 0.3441], ["As", "8f", 0.245, 0.4334, 0.2523], ["As", "8f", 0.2467, 0.1968, 0.2816]], "relaxed_in": "r²SCAN+rVV10", "starting_structure": "a measured one from the Crystallography Open Database"}, "ground_state": {"method": "r²SCAN+rVV10", "program": "dft", "energy_above_hull_meV_per_atom": 0, "magnetic_order": "none"}, "notes_on_the_results": {"notes": ["The direction of the lowest principal value lies along b.", "The conductivity would be 9% higher without four-phonon scattering, and unchanged in the relaxation-time approximation.", "Our own correction for the longest sound waves, which phono3py's mesh samples poorly, gives 11% of the conductivity.", "The grains' walls are taken to scatter every phonon. The conductivity in grains includes 0.22 W/(m K) of tunnelling, which was calculated again with the walls' scattering added to the modes' widths. The values by axis within one grain include tunnelling.", "Tunnelling isn't calculated again for the mean values without four-phonon scattering and with one isotope of each element, but is held at 0.22 W/(m K).", "By the fitted force constants, the lowest optical mode at Γ is 57 cm⁻¹, with 48% of its kinetic energy on Sr (23% on Sr3 and 15% on Sr2) and 48% on As (27% on As2 and 20% on As1); and the lowest mode of the waves that double the cell, at the zone-boundary point q = (1, 0, 0) ≡ (0, 1, 0), is 43 cm⁻¹, with 45% of its kinetic energy on As (34% on As2 and 11% on As1), 45% on Sr (34% on Sr3) and 10% on Si. A mode can be low because its atoms are heavy, so these shares needn't show which atom is held most loosely.", "A separate calculation of its harmonic spectrum, by frozen waves, found no imaginary mode at its own wavevectors."]}, "run_times": {"this_property": ["Drawing of randomly displaced supercells: 2 s on 4 vCPUs (Intel Xeon).", "r²SCAN+rVV10 single point, 4 runs: from 3 s (90 atoms, 4 k-points) to 3 s (54 atoms, 18 k-points) on one H100 GPU, summing to 13 s.", "r²SCAN+rVV10 single point, 8 runs: from 13 s (54 atoms, 4 k-points) to 83 s (90 atoms, 12 k-points) on 16 vCPUs, summing to 4.6 min.", "r²SCAN+rVV10 single point, 70 runs: from 21 s (54 atoms, 4 k-points) to 3.8 min (90 atoms, 6 k-points) on 4 vCPUs, summing to 90 min.", "r²SCAN DFPT permittivity and Born charges with their ground state (18 atoms, 48 k-points, further k-points of its own for the field's response): 6 s on one H100 GPU.", "phono3py and FourPhonon, phonon Boltzmann transport with three-phonon scattering and randomly sampled four-phonon processes, after a fit of force constants to given forces (18 atoms, 378 three-phonon q-points): 6.7 min on 16 vCPUs (Intel Xeon).", "Together these used 9.0 vCPU-hours and 19 s of an H100."]}}